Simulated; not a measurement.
{"formula": "CrTa4Te4", "space_group": "Pbam", "property": "relaxed structure and formation energy", "method": {"name": "r²SCAN+rVV10", "program": "dft", "known_error": "On crystals of molecules or chains in our tests, it missed measured formation enthalpies by 0.07 eV per atom and volumes by 3% on average. Its competing phases and elements may have used any of our builds. Put on one zero, their energies agreed within 0.13 meV per atom in nine of ten, but about one magnetic run in fifty ended in another state."}, "notes": ["A learned potential took the relaxation's first steps, and DFT finished it. No distortion of lower symmetry was looked for, except any that an order of spins or orbitals brings, so the crystal may be unstable against one.", "The values with spin–orbit coupling rest on a further run, with no atom moved. All the others leave it out.", "The hull is built from a list of measured and predicted phases of these elements, in the same method. Most of those were relaxed by a learned potential and then loosely by DFT, which in a few left the potential's cell as it was.", "In our tests the cohesive energies of 22 transition metals missed by 0.4 eV per atom on average, and a compound carries its elements' errors in proportion.", "The states at the Fermi level are averaged over about 0.1 eV.", "A label such as Ta1 counts that element's sites, in the structure's order.", "The formation energy is relative to antiferromagnetic bcc Cr, bcc Ta and trigonal Te.", "Our list of phases has no other structure of this formula, so none was compared."], "structure": {"cell": {"a": 10.65, "b": 18.537, "c": 4.802}, "sites": [["Cr", "4e", 0, 0, 0.25], ["Ta", "4g", 0.0651, 0.1205, 0], ["Ta", "4g", 0.2112, 0.9632, 0], ["Ta", "4h", 0.103, 0.8887, 0.5], ["Ta", "4h", 0.195, 0.0596, 0.5], ["Te", "4g", 0.1683, 0.6008, 0], ["Te", "4g", 0.1738, 0.8116, 0], ["Te", "4h", 0.1078, 0.2052, 0.5], ["Te", "4h", 0.1431, 0.4363, 0.5]], "relaxed_in": "r²SCAN+rVV10", "before_relaxation": {"source": "a calculated one from the Materials Project", "space_group": "Pbam", "cell": {"a": 10.805, "b": 18.778, "c": 4.851}, "sites": [["Cr", "4e", 0, 0, 0.2502], ["Ta", "4g", 0.0659, 0.1198, 0], ["Ta", "4g", 0.2092, 0.9625, 0], ["Ta", "4h", 0.1012, 0.8887, 0.5], ["Ta", "4h", 0.1942, 0.0587, 0.5], ["Te", "4g", 0.1698, 0.599, 0], ["Te", "4g", 0.1709, 0.8114, 0], ["Te", "4h", 0.1097, 0.2038, 0.5], ["Te", "4h", 0.1459, 0.4358, 0.5]]}}, "values": {"formation_energy_eV_per_atom": -0.368, "energy_above_hull_meV_per_atom": 0, "cohesive_energy_eV_per_atom": 5.6, "band_gap_eV": 0.0, "states_at_fermi_level_per_eV_per_atom": 0.19, "unenhanced_sommerfeld_coefficient_mJ_per_K2_per_mol_of_atoms": 0.46, "density_g_per_cm3": 9.01, "volume_Å3_per_atom": 26.33, "magnetic_order": "none", "formation_energy_with_spin_orbit_eV_per_atom": -0.367, "band_gap_with_spin_orbit_eV": 0.0, "states_at_fermi_level_with_spin_orbit_per_eV_per_atom": 0.31, "dimensions_of_bonding": 1, "is_polar": false, "nearest_neighbours_Å": {"Cr–Cr": 2.4, "Cr–Ta": 2.63, "Ta–Te": 2.84}, "neighbours": {"Cr": "2 Cr at 2.40 Å and 8 Ta (4 at 2.63 and 4 at 2.64 Å)", "Ta1, Ta2, Ta3 and Ta4": "2 Cr at 2.63 to 2.64 Å, 4 Te at 2.84 to 2.91 Å and 6 Ta at 2.99 to 3.33 Å", "Te1, Te2, Te3 and Te4": "4 Ta at 2.84 to 2.91 Å"}, "lowest_mixture_of_other_formulas": [{"formula": "Ta21Te13", "space_group": "P6mm", "share_of_atoms": 0.681, "formation_energy_eV_per_atom": -0.295, "structure_is_from": "the Materials Project"}, {"formula": "Cr3Te4", "space_group": "C2/m", "share_of_atoms": 0.259, "formation_energy_eV_per_atom": -0.456, "structure_is_from": "the Materials Project"}, {"formula": "Ta2Te3", "space_group": "C2/m", "share_of_atoms": 0.06, "formation_energy_eV_per_atom": -0.417, "structure_is_from": "the Materials Project"}], "energy_above_that_mixture_meV_per_atom": -23}, "notes_on_the_results": {"notes": ["Through its 4 Te, each Ta shares edges with 4 Ta, and corners with 4 Ta (Ta–Te–Ta 71 to 112°). That count leaves out Cr.", "The strongest bonds, judged by their lengths, form chains, and the shortest contact between those is Te–Te at 3.86 Å.", "The relaxed crystal is itself among the listed phases, one from the Materials Project, and the Materials Project or the COD lists a sample in its space group.", "No lower state came from starting with parallel or opposed spins."]}, "run_times": {"relaxation_and_ground_state": ["The learned potential PET-OMat, first guess at the structure, which DFT may not use (36 atoms): 11 s on 4 vCPUs (Intel Xeon).", "r²SCAN+rVV10 single point, 18 runs: from 19 s (36 atoms, 60 k-points, light settings) to 3.3 min (72 atoms, 24 k-points, spin-polarised, light settings) on 16 vCPUs (AMD EPYC), summing to 22 min.", "r²SCAN+rVV10 relaxation, 6 runs (36 atoms): from 57 s (42 k-points, 7 steps) to 4.5 min (42 k-points, spin-polarised, 8 steps) on 16 vCPUs (AMD EPYC), summing to 16 min.", "r²SCAN+rVV10 single point with band energies (36 atoms, 60 k-points, bands at 81 k-points): 79 s on 16 vCPUs (AMD EPYC).", "r²SCAN+rVV10 single point with density of states (36 atoms, 24 k-points, 192-point k-mesh for the density of states): 47 s on 16 vCPUs (AMD EPYC).", "r²SCAN+rVV10+SOC single point with density of states (36 atoms, 24 k-points, 192-point k-mesh for the density of states): 2.5 min on 16 vCPUs (AMD EPYC).", "Together these used 11 vCPU-hours."]}}